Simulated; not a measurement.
{"formula": "Pr2H4S", "space_group": "R-3m", "property": "band gap", "method": {"name": "HSE06, without phonons or spin–orbit coupling", "program": "our DFT code", "known_error": "In our tests on six semiconductors with 4f electrons in the core, HSE06's gap was narrower than the measured one, mostly an edge of absorption, by 0.35 eV on average and by up to 0.6."}, "notes": ["HSE06's band edges were sought on its k-mesh, at points where the ground state's bands lie at or near their edges, and where its own levels pointed to a narrower gap. So a place that symmetry doesn't fix is usually taken from those bands, and is only rough.", "Real 4f levels can lie within the gap, and absorb light below it.", "Coordinates of k are in the reciprocal axes of the conventional cell.", "The remaining notes are on the crystal's structure and ground state.", "Pr is calculated as trivalent, with its 4f electrons held in the core, so their moment and levels are left out. Its PAW file is pslibrary's, regenerated with an added f projector that was set by agreement with VASP."], "structure": {"cell": {"a": 3.945, "c": 21.842}, "sites": [["Pr", "6c", 0, 0, 0.2451], ["H", "6c", 0, 0, 0.1368], ["H", "6c", 0, 0, 0.4315], ["S", "3a", 0, 0, 0]], "relaxed_in": "r²SCAN", "starting_structure": "a guess, made by putting other elements into another crystal's structure, and relaxing or resizing it with learned potentials"}, "values": {"band_gap_eV": 2.07, "gap_type": "indirect", "valence_top_at": "Γ", "conduction_bottom_at": "near k = (0.14, 0.14, 0)", "least_direct_gap_eV": 2.21, "least_direct_gap_at": "Γ"}, "ground_state": {"method": "r²SCAN", "program": "our DFT code", "energy_above_hull_meV_per_atom": 0, "band_gap_eV": 1.73, "magnetic_order_without_4f_moments": "none"}, "run_times": {"this_property": ["Our DFT code, HSE06 single point with band energies (7 atoms, 108 k-points, bands at 3 k-points): 31 s on 16 vCPUs (Intel Xeon)."]}}